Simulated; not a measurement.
{"formula": "Co4Zn9", "space_group": "I-43m", "property": "relaxed structure and formation energy", "method": {"name": "r²SCAN", "program": "dft", "known_error": "On magnetic metals in our tests, it missed measured formation enthalpies by 0.08 eV per atom and volumes by 2% on average. Its competing phases and elements may have used any of our builds. Put on one zero, their energies agreed within 0.13 meV per atom in nine of ten, but about one magnetic run in fifty ended in another state."}, "notes": ["A learned potential took the relaxation's first steps, and DFT finished it. No distortion of lower symmetry was looked for, except any that an order of spins or orbitals brings, so the crystal may be unstable against one.", "The hull is built from a list of measured and predicted phases of these elements, in the same method. Most of those were relaxed by a learned potential and then loosely by DFT, which in a few left the potential's cell as it was.", "In our tests the cohesive energies of 22 transition metals missed by 0.4 eV per atom on average, and a compound carries its elements' errors in proportion.", "The states at the Fermi level are averaged over about 0.1 eV.", "A label such as Co1 counts that element's sites, in the structure's order.", "The formation energy is relative to ferromagnetic fcc Co (lower in r²SCAN than its usual form) and hcp Zn.", "Our list of phases has no other structure of this formula, so none was compared.", "r²SCAN puts the magnetic metals Cr, Fe and Co too low in energy beside many of their compounds, so one that has been made can seem unstable, most of all where that element is among its competing phases. In our tests, the formation energies of CoSb, Co₂P, Zr₂Co, HfCo₂, FeGe, FeSi and Cr₃Si lay about 0.1 to 0.2 eV per atom above measured ones, but those of Pt's alloys with Cr or Fe (CrPt₃, FePt, FePt₃ and Fe₃Pt) lay about as far below.", "r²SCAN can give a metal moments that are too large, or that the real one lacks, and can choose the wrong order."], "values": {"formation_energy_eV_per_atom": -0.047, "energy_above_hull_meV_per_atom": 21, "cohesive_energy_eV_per_atom": 2.52, "band_gap_eV": 0.0, "states_at_fermi_level_per_eV_per_atom": 0.38, "unenhanced_sommerfeld_coefficient_mJ_per_K2_per_mol_of_atoms": 0.88, "density_g_per_cm3": 8.09, "volume_Å3_per_atom": 13.02, "magnetic_order": "ferromagnetic", "kind_of_order_is_decided_in_this_method": true, "net_moment_μB_per_formula_unit": 6.36, "dimensions_of_bonding": 3, "is_polar": false, "nearest_neighbours_Å": {"Co–Co": 2.38, "Co–Zn": 2.49, "Zn–Zn": 2.55}, "neighbours": {"Co1": "6 Co (3 at 2.38 and 3 at 2.47 Å) and 6 Zn (3 at 2.54 and 3 at 2.57 Å) [icosahedron]", "Co2": "3 Co at 2.47 Å and 9 Zn (3 at 2.49, 3 at 2.54 and 3 at 2.65 Å) [icosahedron]", "Zn1": "9 Zn (7 at 2.55 to 2.71 and 2 at 3.06 Å) and 4 Co (2 at 2.57 and 2 at 2.65 Å)", "Zn2": "3 Co (1 at 2.49 and 2 at 2.54 Å) and 10 Zn at 2.63 to 3.06 Å"}, "lowest_mixture_of_other_formulas": [{"formula": "Co2Zn3", "space_group": "P4_132", "share_of_atoms": 0.625, "formation_energy_eV_per_atom": -0.069, "structure_is_from": "our own calculations"}, {"formula": "Co2Zn11", "space_group": "I-43m", "share_of_atoms": 0.375, "formation_energy_eV_per_atom": -0.065, "structure_is_from": "the Materials Project"}], "energy_above_that_mixture_meV_per_atom": 21}, "structure": {"cell": {"a": 8.78}, "sites": [["Co", "8c", 0.0958, 0.0958, 0.0958], ["Co", "8c", 0.3335, 0.3335, 0.3335], ["Zn", "12e", 0.3549, 0, 0], ["Zn", "24g", 0.2018, 0.2018, 0.5541]], "relaxed_in": "r²SCAN", "before_relaxation": {"source": "a guess, made by putting other elements into another crystal's structure, and relaxing or resizing it with learned potentials", "space_group": "I-43m", "cell": {"a": 8.774}, "sites": [["Co", "8c", 0.0972, 0.0972, 0.0972], ["Co", "8c", 0.3338, 0.3338, 0.3338], ["Zn", "12e", 0.3536, 0, 0], ["Zn", "24g", 0.2008, 0.2008, 0.5536]]}}, "notes_on_the_results": {"notes": ["The relaxed crystal is itself among the listed phases, one built by analogy with a form of Fe₄Zn₉."]}, "run_times": {"relaxation_and_ground_state": ["The learned potential PET-OMat, first guess at the structure, which DFT may not use (26 atoms): 16 s on 4 vCPUs (Intel Xeon).", "r²SCAN single point, 2 runs (26 atoms): 14 s (5×5×5 k-mesh, light settings) and 16 s (3×3×3 k-mesh, spin-polarised) on 4 vCPUs (AMD EPYC).", "r²SCAN single point, 13 runs (spin-polarised): from 12 s (26 atoms, 6×6×6 k-mesh, light settings) to 2.0 min (52 atoms, 108 k-points, light settings) on 16 vCPUs, summing to 9.1 min.", "r²SCAN relaxation, 3 runs (spin-polarised, 5 steps): from 13 s (26 atoms, 5×5×5 k-mesh) to 2.0 min (52 atoms, 54 k-points) on 16 vCPUs, summing to 3.8 min.", "r²SCAN single point (26 atoms, 5×5×5 k-mesh, spin-polarised, light settings): 2.1 min on 16 vCPUs (AMD EPYC).", "r²SCAN single point with band energies, 2 runs (26 atoms, 256 k-points, spin-polarised): 34 s (bands at 32 k-points) and 2.1 min (bands at 47 k-points) on 16 vCPUs.", "Together these used 4.8 vCPU-hours."]}}